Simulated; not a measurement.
{"formula": "Ag2Al2TeSe3", "space_group": "C2", "property": "orbital make-up of the electronic states", "method": {"name": "r²SCAN+rVV10, with Löwdin's projections of the states", "program": "our DFT code", "known_error": "In our tests on 61 crystals, our DFT code and VASP agreed within 0.05 eV on a centre and 1 point on a share nine times in ten, but another choice of orbitals often changes a share by 10 to 60% of itself, and typically moves a centre by 0.1 eV, or by 0.3 for an early metal's d and 0.7 for a metal's p."}, "notes": ["Our DFT code projects the states on free atoms' orbitals, made orthogonal by Löwdin's method, and our own script averages over energy, so counts and shares are approximate.", "A shell's centre is the mean energy of the middle 80% of its filled states, over all its element's atoms, and its marks are the means around their 10% and 90% points. Its count includes its share of the bonds, so a formally empty shell has one too.", "Energies are from the valence-band top, and states are counted down to −12 eV, or −17 for Al 3p, Te 5s, Te 5p and Se 4p. A shell may have gaps between its marks, so its centre is a mean and needn't be a level. Weight in a distant band can pull a mark far out, and the centre too.", "The shares of the highest filled and the lowest empty state are means over any states that are degenerate with them. Those within 0.3 eV can differ, since a flatter band nearby can outweigh that state.", "These states are calculated without spin–orbit coupling, which would split Se 4p and Te 5p.", "The remaining notes are on the crystal's structure and ground state.", "r²SCAN+rVV10 puts Cu's and Ag's filled d levels too high, so such a compound's gap is typically 0.6 to 1.1 eV too narrow, and can close."], "caution": "Some of these results are doubtful; see the notes after them.", "values": {"filled_shells": {"Ag 4d": {"electrons_per_atom": 9.9, "centre_eV": -3.17, "lower_mark_eV": -4.2, "upper_mark_eV": -1.4}, "Al 3p": {"electrons_per_atom": 1.7, "centre_eV": null, "lower_mark_eV": null, "upper_mark_eV": -1.6}, "Te 5s": {"electrons_per_atom": 1.7, "centre_eV": -11.02, "lower_mark_eV": -11.1, "upper_mark_eV": -7.4}, "Te 5p": {"electrons_per_atom": 4.6, "centre_eV": -2.28, "lower_mark_eV": -4.8, "upper_mark_eV": -0.3}, "Se 4p": {"electrons_per_atom": 4.7, "centre_eV": -2.96, "lower_mark_eV": -5.3, "upper_mark_eV": -0.7}}, "shares_within_0.3_eV_of_the_valence_band_top_percent": {"Se 4p": 40, "Te 5p": 32, "Ag 4d": 22, "Al 3p": 3, "the rest": 4}, "shares_within_0.3_eV_of_the_conduction_band_bottom_percent": {"Se 4p": 6, "Al 3p": 6, "Te 5s": 4, "Te 5p": 2, "Ag 4d": 1, "the rest": 82}, "shares_of_the_highest_filled_state_percent": {"Se 4p": 53, "Te 5p": 22, "Ag 4d": 21, "Al 3p": 1, "the rest": 3}, "shares_of_the_lowest_empty_state_percent": {"Te 5s": 5, "Al 3p": 4, "Se 4p": 1, "the rest": 89}}, "structure": {"cell": {"a": 12.573, "b": 6.013, "c": 6.137, "beta": 117.71}, "sites": [["Ag", "4c", 0.133, 0, 0.873], ["Al", "4c", 0.129, 0.5251, 0.3892], ["Te", "2a", 0, 0.2886, 0], ["Se", "2b", 0, 0.7369, 0.5], ["Se", "4c", 0.2495, 0.2697, 0.7107]], "relaxed_in": "r²SCAN+rVV10", "starting_structure": "a calculated one from the Open Quantum Materials Database"}, "ground_state": {"method": "r²SCAN+rVV10", "program": "our DFT code", "energy_above_hull_meV_per_atom": 29, "magnetic_order": "none"}, "notes_on_the_results": {"notes": ["Part of Al 3p lies far down, among the s bands, which pull its lower mark down to −13.2 eV, and can pull its centre too, which comes out at −5.72 eV, so neither is given as a value.", "The rest of the states lies in shells that aren't named, such as most elements' outer s, or in no orbital, as between the atoms. At the conduction-band bottom it is so large that the named shells are a poor description. Most metals' empty p shells aren't projected on, so their neighbours' counts and shares take in part of that weight."]}, "run_times": {"this_property": ["Our DFT code, r²SCAN+rVV10 single point with density of states (8 atoms, 5×5×5 k-mesh, 1,210-point k-mesh for the density of states): 35 s on 16 vCPUs (AMD EPYC)."]}}